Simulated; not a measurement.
{"formula": "ZnCr2S4", "space_group": "Fd-3m", "property": "the optical frequencies, with the atoms that move in each", "method": {"name": "lattice dynamics at Γ, starting from the crystal as relaxed in HSE06+D3", "program": "our DFT code", "run_in": "HSE06+D3", "as_run": ["Our DFT code calculated the vibrations at Γ by perturbation theory in HSE06+D3, for the relaxed crystal, in its magnetic order. The force constants come from a coarser k-mesh than usual, on which soft polar vibrations come out too soft."], "in_general": "The harmonic frequencies at the zone centre of the primitive cell are calculated in the ground state's own method and magnetic order, for a metal or an insulator. They leave out the longitudinal shift, anharmonicity and the rest of the zone, so they can't show that a crystal is stable. Against 15 or more crystals' measurements, r²SCAN's and HSE06's highest frequency was typically 2 or 3% off, more if soft. Our DFT code gives the force constants, or VASP the forces on displaced atoms, from which our own scripts take them. The scripts impose the crystal's symmetry and the acoustic sum rule, and find the modes."}, "notes": ["Our DFT code calculated the vibrations at Γ by perturbation theory in HSE06+D3, for the relaxed crystal, in its magnetic order. The force constants come from a coarser k-mesh than usual, on which soft polar vibrations come out too soft."], "caution": "Some of these results are doubtful; see the notes after them.", "values": {"lowest_optical_vibration_at_Γ_in_cm⁻¹": 130, "highest_vibration_at_Γ_without_the_longitudinal_shift_in_cm⁻¹": 398}, "structure": {"origin_choice": 2, "cell": {"a": 9.966}, "sites": [["Zn", "8a", 0.125, 0.125, 0.125], ["Cr", "16d", 0.5, 0.5, 0.5], ["S", "32e", 0.2594, 0.2594, 0.2594]], "relaxed_in": "HSE06+D3", "starting_structure": "a measured one from the Crystallography Open Database"}, "notes_on_the_results": {"notes": ["Optical vibrations at Γ in cm⁻¹, each with the element that has the largest share of its kinetic energy: 130 (×3, 51% Zn), 137 (×3, 87% Zn), 141 (×3, 56% Cr), 215 (×2, 72% Cr), 251 (×3, 100% S), 264 (×2, 100% S), 264 (×3, 49% Cr), 298 (×3, 95% S), 317 (75% Cr), 318 (×2, 72% S), 318 (×3, 56% S), 341 (×3, 54% Cr), 357 (×3, 92% S), 390 (×3, 60% S), 392 (75% S), 398 (100% S). In a polar crystal these are the transverse frequencies.", "Each element's frequency in cm⁻¹, if one of its atoms moved in every primitive cell, all in step, with the other atoms held, as a root mean square over sites and directions: Zn 173, Cr 271 and S 297. The root mean square of all the frequencies at Γ, with the three acoustic ones as zero, is 275 cm⁻¹."], "on_the_method": {"caveats": ["D3's coefficients change steeply with this crystal's size, which may have given it a false cell, energy, modulus or magnetic order."]}}, "run_times": {"this_calculation": ["Our DFT code, HSE06+D3 DFPT Γ-point phonons with their ground state (14 atoms, 16 k-points, spin-polarised): 5.7 min on 16 vCPUs (AMD EPYC)."]}}